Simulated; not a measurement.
{"formula": "Ba2Cu2O3", "space_group": "C2/m", "property": "dielectric response", "method": {"name": "r²SCAN perturbation theory, at 0 K", "program": "dft", "known_error": "In our tests against measurements, in r²SCAN, electronic permittivities under 5, in transition metals' compounds, were typically 10% off (4 crystals), and static ones under 20 were 4% off (85, mostly measured at room temperature)."}, "notes": ["Our six compounds of Cu had electronic permittivities 15 to 38% too high.", "The indices and the reflectance, at normal incidence, hold well below the gap and above the vibrations, and the polarisability is by Clausius and Mossotti's relation. A single permittivity is a mean over directions, and the single index and the reflectance follow from the mean electronic permittivity. The principal indices are listed lowest first, and the birefringence is their spread.", "Tensors have x along a and y in the plane of a and b, and a Born tensor is that of the atom at its site's listed position, with a row for each direction of the field. An element's sites are numbered in the structure's order.", "The listed frequencies are harmonic, at Γ and transverse, with each degenerate set given once. Stability away from Γ wasn't calculated.", "The remaining notes are on the crystal's structure and ground state.", "r²SCAN binds monovalent Cu in oxides too weakly against divalent Cu and the metal, by about 0.1 eV for each Cu atom in our test against measurement. So it makes Cu₂O unstable against CuO and Cu, though the real one is stable.", "r²SCAN puts Cu's and Ag's filled d levels too high, so such a compound's gap is typically 0.8 to 1.5 eV too narrow, and can close."], "structure": {"cell": {"a": 13.34, "b": 4.073, "c": 5.584, "beta": 103.07}, "sites": [["Ba", "4i", 0.3659, 0, 0.7061], ["Cu", "4i", 0.0839, 0, 0.7866], ["O", "2a", 0, 0, 0], ["O", "4i", 0.17, 0, 0.59]], "relaxed_in": "r²SCAN", "starting_structure": "a calculated one from the Alexandria database"}, "values": {"static_permittivity": 9.97, "electronic_permittivity": 4.21, "ionic_permittivity": 5.76, "refractive_index": 2.05, "principal_refractive_indices": [2.039, 2.043, 2.072], "birefringence": 0.033, "reflectance_below_the_gap": 0.119, "electronic_polarisability_Å3_per_formula_unit": 18.2, "static_permittivity_tensor": [[9.57, 0, 1.33], [0, 10.9, 0], [1.33, 0, 9.39]], "electronic_permittivity_tensor": [[4.29, 0, -0.02], [0, 4.17, 0], [-0.02, 0, 4.16]], "born_charges_e": [{"site": "Ba", "mean": 2.71, "tensor": [[2.69, 0, 0.36], [0, 2.94, 0], [0.41, 0, 2.49]]}, {"site": "Cu", "mean": 0.24, "tensor": [[0.94, 0, -1.02], [0, -0.63, 0], [-1.11, 0, 0.4]]}, {"site": "O1", "mean": -1.68, "tensor": [[-1.93, 0, 0.63], [0, -1.12, 0], [0.82, 0, -1.99]]}, {"site": "O2", "mean": -2.1, "tensor": [[-2.66, 0, 0.35], [0, -1.75, 0], [0.28, 0, -1.9]]}], "infrared_active_frequencies_cm-1": [99, 109, 125, 139, 164, 240, 313, 640, 765], "permittivity_that_each_adds": [1.29, 1.08, 0.04, 0.98, 0.65, 0.92, 0.46, 0.23, 0.1], "other_optical_frequencies_cm-1": [54, 77, 123, 126, 135, 250, 252, 271, 678], "highest_polar_longitudinal_frequency_cm-1": 802}, "ground_state": {"method": "r²SCAN", "program": "dft", "energy_above_hull_meV_per_atom": 41, "magnetic_order": "none"}, "notes_on_the_results": {"notes": ["Of the 5.76 that the ions add to the mean permittivity, 1.29 comes from the vibration at 99 cm⁻¹ (kinetic energy 46% O, 30% Cu and 24% Ba), 1.08 from that at 109 cm⁻¹ (60% Cu and 34% Ba) and 0.98 from that at 139 cm⁻¹ (44% Cu, 38% Ba and 17% O). The polar vibrations' mean frequency, weighted by what each adds and taken over inverse squares, is 134 cm⁻¹.", "The lowest optical vibration's kinetic energy is 79% Ba and 17% Cu, and the highest one's 89% O and 11% Cu.", "The structure's symmetry forbids piezoelectricity."]}, "run_times": {"this_property": ["r²SCAN DFPT Γ-point phonons, permittivity and Born charges with their ground state (7 atoms, 120 k-points, further k-points of its own for the field's response): 21 s on 16 vCPUs (AMD EPYC)."]}}